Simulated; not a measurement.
{"formula": "La4PSeS2", "space_group": "P2/m", "property": "electric field gradients and quadrupole couplings", "method": {"name": "r²SCAN+rVV10", "program": "dft", "known_error": "In our tests on 74 crystals, 83 quadrupole couplings of various elements lay typically 10% from the measured ones, and within 25% four times in five, though small ones can be far off."}, "notes": ["The gradients are for atoms at rest. Vzz is the tensor's principal value of largest size. A coupling is the size of eQVzz/h, for the isotope's tabulated quadrupole moment Q (Stone, IAEA, INDC(NDS)-0833, 2021). A site's number counts its element's sites in the structure's order."], "caution": "Some of these results are doubtful; see the notes after them.", "values": {"sites": {"La1": {"Vzz_1e21_V_per_m2": -3.2, "asymmetry": 0.05, "Vzz_axis": "along its bonds to P and S", "isotope": "139La", "quadrupole_coupling_size_MHz": 15.9, "highest_NQR_line_MHz": 3.42}, "La2": {"Vzz_1e21_V_per_m2": 3.21, "asymmetry": 0.21, "Vzz_axis": "along its bonds to S and Se", "isotope": "139La", "quadrupole_coupling_size_MHz": 16.0, "highest_NQR_line_MHz": 3.41}, "P": {"Vzz_1e21_V_per_m2": -0.32, "asymmetry": 0.56}, "Se": {"Vzz_1e21_V_per_m2": -1.25, "asymmetry": 0.69}, "S1": {"Vzz_1e21_V_per_m2": -0.54, "asymmetry": 0.77, "isotope": "33S", "quadrupole_coupling_size_MHz": 0.899, "highest_NQR_line_MHz": 0.492}, "S2": {"Vzz_1e21_V_per_m2": -0.49, "asymmetry": 0.21, "isotope": "33S", "quadrupole_coupling_size_MHz": 0.821, "highest_NQR_line_MHz": 0.414}}}, "structure": {"cell": {"a": 7.286, "b": 4.211, "c": 7.334, "beta": 109.36}, "sites": [["La", "2m", 0.2573, 0, 0.7622], ["La", "2n", 0.2503, 0.5, 0.2413], ["P", "1a", 0, 0, 0], ["Se", "1f", 0, 0.5, 0.5], ["S", "1e", 0.5, 0.5, 0], ["S", "1g", 0.5, 0, 0.5]], "relaxed_in": "r²SCAN+rVV10", "starting_structure": "a calculated one from the Alexandria database"}, "ground_state": {"method": "r²SCAN+rVV10", "program": "dft", "energy_above_hull_meV_per_atom": 8, "magnetic_order": "none"}, "notes_on_the_results": {"notes": ["At P, Se, S1 and S2, a coarser mesh of k-points may change the gradient by up to a quarter, or by 0.04 × 10²¹ V/m² where it is small."]}, "run_times": {"this_property": ["r²SCAN+rVV10 single point with electric field gradients, 2 runs (8 atoms): 22 s (960 k-points) and 34 s (1,936 k-points) on 16 vCPUs (AMD EPYC)."]}}